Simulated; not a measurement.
{"formula": "CoBiAs", "space_group": "P2_1/c", "property": "electric field gradients and quadrupole couplings", "method": {"name": "r²SCAN", "program": "dft", "known_error": "In our tests on 74 crystals, 83 quadrupole couplings of various elements lay typically 10% from the measured ones, and within 25% four times in five, though small ones can be far off."}, "notes": ["The gradients are for atoms at rest. Vzz is the tensor's principal value of largest size. A coupling is the size of eQVzz/h, for the isotope's tabulated quadrupole moment Q (Stone, IAEA, INDC(NDS)-0833, 2021, and for Bi arXiv:2503.19488). The gradients are calculated with harder PAW data than usual, which can change the gradients at elements other than Bi by about a tenth.", "Spin–orbit coupling is left out, which can move the gradients at and beside Bi. In our tests it moved some heavy elements' by next to nothing, and Bi's in Bi₂Se₃ by over half.", "The remaining notes are on the crystal's structure and ground state.", "r²SCAN puts the magnetic metals Cr, Fe and Co too low in energy beside many of their compounds, so one that has been made can seem unstable, most of all where that element is among its competing phases."], "caution": "Some of these results are doubtful; see the notes after them.", "values": {"sites": {"Co": {"Vzz_1e21_V_per_m2": -2.71, "asymmetry": 0.5, "isotope": "59Co", "quadrupole_coupling_size_MHz": 27.5, "highest_NQR_line_MHz": 5.74}, "Bi": {"Vzz_1e21_V_per_m2": -26.6, "asymmetry": 0.63, "Vzz_axis": "towards a neighbouring Co", "isotope": "209Bi", "quadrupole_coupling_size_MHz": 271, "highest_NQR_line_MHz": 43.7}, "As": {"Vzz_1e21_V_per_m2": -14.0, "asymmetry": 0.13, "isotope": "75As", "quadrupole_coupling_size_MHz": 105, "highest_NQR_line_MHz": 52.6}}}, "structure": {"cell": {"a": 6.342, "b": 6.241, "c": 6.354, "beta": 115.8}, "sites": [["Co", "4e", 0.2008, 0.0179, 0.2033], ["Bi", "4e", 0.3474, 0.6332, 0.1383], ["As", "4e", 0.144, 0.1462, 0.839]], "relaxed_in": "r²SCAN", "starting_structure": "a calculated one from the Alexandria database"}, "ground_state": {"method": "r²SCAN", "program": "dft", "energy_above_hull_meV_per_atom": 84, "magnetic_order": "none"}, "notes_on_the_results": {"notes": ["By Löwdin's projections, Bi's p orbital along the axis of Vzz holds 1.12 electrons, and the two across it 0.99 each on average. These counts move charge from anions to cations, so they compare only between sites with like neighbours, and to about 0.03 electron. In our tests an imbalance of under 0.2 electron followed the gradient poorly.", "At Co and As, a coarser mesh of k-points may change the gradient by up to a quarter, or by 0.04 × 10²¹ V/m² where it is small."]}, "run_times": {"this_property": ["r²SCAN single point with electric field gradients, 2 runs (12 atoms, 800 eV cutoff): 59 s (384 k-points) and 1.7 min (800 k-points) on 16 vCPUs (AMD EPYC).", "r²SCAN single point (12 atoms, 384 k-points): 30 s on 16 vCPUs (AMD EPYC).", "Together these used 51 vCPU-minutes."]}}